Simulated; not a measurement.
{"formula": "Mg6NbGa12", "space_group": "R-3", "property": "optical response and colour of a metal", "method": {"name": "r²SCAN", "program": "dft", "known_error": "In our tests on 21 metals, its reflectance near 633 nm missed the measured one by 4 percentage points in the median, but by 19 to 28 in copper, TiN and AuAl₂, and in an earlier test by 38 in VN."}, "notes": ["The spectrum is that of independent particles, without local fields or spin–orbit coupling. The free electrons' damping isn't calculated, but taken as 0.1 eV. The transitions between bands are smeared by 0.1 eV, and their lifetimes, which would smooth peaks and dips, are left out.", "A reflectance is a flat surface's at normal incidence, and the colour is that of its mirror reflection in daylight. They and ε are means over polarisations. The film is free-standing and has that mean ε, and the sunlight is AM1.5G. The sphere is far smaller than the wavelength, and a value for a range is a mean over photon energy.", "The lowest plasmon is taken as the first energy at which ε₁ rises through zero with an ε₂ under 2, or under 5 if that zero is sharp. The strongest peak of energy loss can lie far higher. Over 8 eV ε₁ often grazes zero, so the plasmon can be many eV wide, and another zero could have counted. Its energy hasn't been tested against measurement."], "values": {"unscreened_plasma_energy_of_free_electrons_eV": 4.23, "least_unscreened_plasma_energy_over_polarisations_eV": 4.04, "polarisation_of_plasmon_and_onset": "along c", "lowest_plasmon_eV": 13.94, "interband_onset_eV": null, "reflectance_percent": {"450 nm": 75, "550 nm": 76, "633 nm": 78, "650 nm": 78}, "permittivity_at_633_nm": {"ε1": -27, "ε2": 35}, "interband_ε2": {"0.5 eV": 202, "0.75 eV": 123, "1 eV": 85, "1.25 eV": 66, "1.5 eV": 51, "2 eV": 33, "3 eV": 16, "5 eV": 3.6}, "plasmonic_quality_−ε1/ε2_at_633_nm": 0.79, "colour_CIELAB": {"L*": 90, "a*": 1, "b*": 1, "C*": 1}, "sunlight_absorbed_by_an_opaque_piece_percent": 22, "daylight_through_a_10_nm_film_percent": 11, "width_of_hyperbolic_range_eV": 0.0, "absorption_of_a_small_sphere_in_water_um2_per_um3": {"400 to 700 nm": 7.1, "700 to 1350 nm": 2.0}, "mean_interband_ε2_from_800_to_2500_nm": 96}, "structure": {"cell": {"a": 12.872, "c": 7.07}, "sites": [["Mg", "18f", 0.0304, 0.2701, 0.3495], ["Nb", "3a", 0, 0, 0], ["Ga", "18f", 0.0112, 0.1369, 0.6798], ["Ga", "18f", 0.0732, 0.5601, 0.6648]], "relaxed_in": "r²SCAN", "starting_structure": "a calculated one from the Alexandria database"}, "ground_state": {"method": "r²SCAN", "program": "dft", "energy_above_hull_meV_per_atom": 138, "magnetic_order": "none"}, "notes_on_the_results": {"notes": ["The free electrons' plasma energy is 4.23 eV (4.0 across c and 4.6 along c). The plasmon is given for light polarised along c, where the crystal conducts best. With the transitions between bands, the lowest plasmon lies at 13.94 eV, where that polarisation's ε₁ rises through zero and ε₂, with the free electrons' part, is 0.12.", "For light polarised along c, the ε₂ of the transitions between bands is already over 1 at 0.3 eV, the lowest energy that is looked at, so no onset is given. A clear window, in which it stays under 1 just above the plasmon, is looked for only where the plasmon lies under 5 eV.", "At 633 nm, depending on the polarisation, it reflects 76% across c and 80% along c, a contrast of 4 points.", "The absorption of a small sphere of it in water has no strong, clear peak between 0.5 and 5 eV, but rises to 50 μm² per μm³ by 5 eV. The sphere's plasmon needs ε₁ near −3.5 and a small ε₂."]}, "run_times": {"this_property": ["r²SCAN single point with independent-particle optics (19 atoms, 6×6×6 k-mesh, 220 bands, k·p interpolation between the k-points): 2.0 min on 16 vCPUs (Intel Xeon)."]}}